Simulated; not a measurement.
{"what": "Decomposition of RhI3 in the gas", "formula": "RhI3", "about": "The first step by which one uncharged molecule falls into two, in the gas, which competes with atomic layer deposition. Routes of several steps, chains of radicals, reactions between molecules and those on surfaces weren't searched, and any of them can be far faster. The molecule is a precursor, a co-reactant or a possible by-product of a cycle that deposits a conductor, and may never have been made. Formulas show which atoms are joined, and no multiple bonds.", "method": {"program": "The DFT code, in Gaussian basis sets, with all electrons and scalar relativity (X2C), but for the values that are marked as in plane waves.", "search": "The learned potential OrbMol-v2 searched each species' shapes, conformers and spins. It also ranked the breaking of every bond outside a ring, and the usual eliminations, in which an atom or group moves through a ring of up to six to another that then leaves. It sought the saddles of up to six with low products. DFT followed the loss of each ligand from a metal, and what the potential found likeliest of the rest. Retro-ene steps, those that break two bonds of a ring, and most within one alkyl group weren't searched.", "structures": "The lowest few forms of each low spin, and the saddles, were relaxed in PBE0-D3(BJ), which also gave the harmonic vibrations. That used x2c-TZVPPall on C and H, and the energies' basis on other atoms.", "energies": "Single points on those structures, each with a search for lower electronic states, in x2c-TZVPPall (quadruple zeta from K on) with added diffuse functions, and with no counterpoise correction. Open shells are unrestricted, and so is a singlet where that lowers it. Each species has the spin that is lowest in ωB97M-V, which is the main method, and a saddle has the molecule's. ωB97M(2) is a double hybrid, which can fail badly for a partly filled d shell.", "CCSD(T)": "On restricted Hartree–Fock orbitals, in x2c-TZVPPall, plus MP2's change on going to x2c-QZVPPall with added diffuse functions. Hf to Hg instead have cc-pwCVTZ-PP and cc-pwCVQZ-PP, with core potentials. The valence is correlated, with any shells just under it. It isn't extrapolated to a complete basis.", "plane_waves": "Four functionals that are used on metals' surfaces are shown for comparison, and enter no rate. They are PAW single points on the same structures and spins, with 10 Å or more between periodic images, and cutoffs centred on 510 or 570 eV. RPBE has no dispersion, and optB88-vdW is close kin to rev-vdW-DF2, so their agreement shows little.", "thermal_terms": "An ideal gas of rigid rotors with unscaled harmonic vibrations, in one conformer. The entropy of modes under about 100 cm⁻¹ is damped by Grimme's formula. All the methods share these terms, and the spin–orbit shift.", "charges_and_bond_orders": "Intrinsic charges come from the DFT code's own form of intrinsic atomic orbitals, and bond orders are Wiberg–Mayer indices in similar orbitals.", "rates": "A channel with a saddle has transition-state theory's rate, with no tunnelling. One without is a rough ceiling, as no path was calculated: the equilibrium constant, times the rate at which its products would rejoin at every collision of hard spheres 5 Å across. That ceiling and kT/h cap every channel. A barrier to rejoining, a change of spin or the need to line up can make the real rate lower by powers of ten. Each is then slowed to 100 Pa of N2 by Lindemann and Hinshelwood's formula, with strong collisions and harmonic states. They're forward rates alone, and an error of 10 kJ/mol changes one 8-fold at 300 °C. The shared entropies' error can be tenfold too, and isn't in the spread."}, "check_against_measurements": "On 30 measured transition metals' bond enthalpies (nearly all to F, Cl or methyl, and none of them to Zr or Hf), ωB97M-V is off by a mean of 18 kJ/mol (4.8%), and passes the marks that were set beforehand. Those had too few cases like this molecule's fastest channel to check it. Against 5 measured rates of silanes' and aluminium alkyls' eliminations at high pressure, the rates were off by a mean factor of 18.1 in ωB97M-V, 19.8 in PBE0-D3(BJ) and 86.0 in r²SCAN-D4. As free-energy barriers, in ωB97M-V, 8 differences between them of over 0.2 eV (0.68 on average) were 29% off, and 100% had the right sign. So ωB97M-V missed our pass mark (tenfold, with differences under 50% off and 85% right in sign). No transition metal's rate was checked, nor the slowing at low pressure.", "searched": {"starts_of_the_molecule": 66, "channels_ranked_by_the_learned_potential": 2, "saddles_sought": 0, "saddles_that_it_found": 0}, "doubts": ["Some of these results are doubtful; see the notes after them."], "channels": [{"reaction": "RhI3 → RhI2 + I", "how": "a ligand leaves the metal", "products_less_the_molecule": {"enthalpy_at_298_K_kJ_per_mol": {"ωB97M-V": 144.5, "PBE0-D3(BJ)": 161.8, "r²SCAN-D4": 176.5, "ωB97M(2)": 195.8, "CCSD(T)": 187.0}, "agreement": "They agree on its sign, and span 51 kJ/mol, or 36% of ωB97M-V's.", "the_same_in_plane_waves": {"rev-vdW-DF2": 205.9, "r²SCAN+rVV10": 182.0, "optB88-vdW": 202.2, "RPBE": 158.3}, "spin–orbit_shift_within_those_kJ_per_mol (self-consistent two-component PBE0's)": -37.6, "PBE0-D3(BJ)_entropy_at_298_K_and_1_bar_J_per_mol_K": 130}, "spin": "Reaching the products' lowest spins needs a change of spin, whose crossing wasn't calculated.", "ceiling_on_the_forward_rate_at_300_°C": {"log10_per_s_in_100_Pa_of_N2": {"ωB97M-V": -1.2, "PBE0-D3(BJ)": -2.5, "r²SCAN-D4": -3.7, "ωB97M(2)": -5.2, "CCSD(T)": -4.5}, "in_ωB97M-V": {"at_high_pressure": {"log10_per_s": 3.3, "Arrhenius_energy_kJ_per_mol": 144, "log10_of_the_prefactor_per_s": 16.4}, "log10_of_the_share_of_10_Pa_of_this_reactant_that_this_step_alone_would_split_at_equilibrium": -1.2}}}], "these_channels_together": {"conditions": "10 Pa of the vapour in 100 Pa of N2. In ωB97M-V at 300 °C the fastest is RhI3 → RhI2 + I, which has only a ceiling. It's for single molecules, with no oligomer counted.", "fastest_of_them_at_300_°C": "the same in every method", "log10_of_the_ceiling_on_the_forward_rate_per_s": {"100 °C": {"ωB97M-V": -7.4, "PBE0-D3(BJ)": -9.6, "r²SCAN-D4": -11.5, "ωB97M(2)": -13.9, "CCSD(T)": -12.8}, "200 °C": {"ωB97M-V": -3.6, "PBE0-D3(BJ)": -5.2, "r²SCAN-D4": -6.7, "ωB97M(2)": -8.6, "CCSD(T)": -7.7}, "300 °C": {"ωB97M-V": -1.2, "PBE0-D3(BJ)": -2.5, "r²SCAN-D4": -3.7, "ωB97M(2)": -5.2, "CCSD(T)": -4.5}, "400 °C": {"ωB97M-V": 0.4, "PBE0-D3(BJ)": -0.7, "r²SCAN-D4": -1.6, "ωB97M(2)": -2.9, "CCSD(T)": -2.3}}, "spread_across_methods_in_powers_of_ten": {"100 °C": 6.5, "200 °C": 5.0, "300 °C": 4.0, "400 °C": 3.4}, "°C_at_which_the_ceiling_on_the_forward_rate_reaches_0.01_per_s": {"ωB97M-V": 260, "PBE0-D3(BJ)": 325, "r²SCAN-D4": 380, "ωB97M(2)": 450, "CCSD(T)": 420}, "°C_at_which_RhI3 → RhI2 + I_alone_would_split_1%_of_10_Pa_of_its_reactant_at_equilibrium": {"ωB97M-V": 235, "PBE0-D3(BJ)": 295, "r²SCAN-D4": 345, "ωB97M(2)": 415, "CCSD(T)": 385}}, "species": [{"species": "RhI3", "spin_in_ωB97M-V": "singlet", "spins_relaxed_in_DFT": ["singlet", "triplet", "quintet"], "other_low_spins'_electronic_energies_over_it_kJ_per_mol": {"triplet": {"ωB97M-V": 32.4, "PBE0-D3(BJ)": 11.5, "r²SCAN-D4": 0.3, "ωB97M(2)": 37.9}, "quintet": {"ωB97M-V": 56.3, "PBE0-D3(BJ)": 27.5, "r²SCAN-D4": 8.3, "ωB97M(2)": 59.8}}, "in_PBE0-D3(BJ)": {"ligands": [{"ligand": "I", "count": 3, "distances_Å": {"Rh–I": [2.46]}, "summed_bond_order": 0.93, "intrinsic_charge_e": -0.11}], "centre's_charge_e": {"intrinsic": 0.32, "Bader": 0.25}, "dipole_moment_D": 1.09, "highest_filled_level_eV": -7.19, "orbital_gap_eV": 2.91, "zero_point_energy_kJ_per_mol": 5.4, "entropy_at_298_K_J_per_mol_K": 381, "atoms_Å": "Rh 0.000 0.000 0.000; I 0.781 1.923 1.321; I -1.701 1.047 -1.436; I 1.862 -0.299 -1.580"}}, {"species": "RhI2", "spin_in_ωB97M-V": "quartet", "spins_relaxed_in_DFT": ["doublet", "quartet"], "other_low_spins'_electronic_energies_over_it_kJ_per_mol": {"doublet": {"ωB97M-V": 3.5, "PBE0-D3(BJ)": 13.6, "r²SCAN-D4": 20.5, "ωB97M(2)": 3.9}}, "in_PBE0-D3(BJ)": {"ligands": [{"ligand": "I", "count": 2, "distances_Å": {"Rh–I": [2.517]}, "summed_bond_order": 0.94, "intrinsic_charge_e": -0.31}], "centre's_charge_e": {"intrinsic": 0.63, "Bader": 0.57}, "atoms_Å": "Rh 0.000 0.000 0.000; I 0.241 2.331 0.917; I -0.240 -2.332 -0.916"}}, {"species": "I", "spin_in_ωB97M-V": "doublet"}], "relaxed_again_in_plane_waves": {"method": "From the same search, relaxed in rev-vdW-DF2 with the spin held, and with vibrations by finite differences. Its entropy is harmonic, at 1 bar, with softer modes raised to 50 cm⁻¹.", "species": [{"species": "RhI3", "in_rev-vdW-DF2": {"spin": "singlet", "entropy_at_298_K_J_per_mol_K": 398, "wavenumbers_cm⁻¹_(imaginary_as_negative)": "44 44 47 206 250 250"}, "other_low_spins'_electronic_energies_over_it_kJ_per_mol": {"triplet": {"rev-vdW-DF2": 11.0, "r²SCAN+rVV10": 0.9, "optB88-vdW": 10.2, "RPBE": 5.4}, "quintet": {"rev-vdW-DF2": 34.5, "r²SCAN+rVV10": 10.1, "optB88-vdW": 32.9, "RPBE": 21.9}}}]}, "notes_on_the_results": {"doubts": ["The fastest channel, RhI3 → RhI2 + I, needs a change of spin, so its real rate may be lower by many powers of ten.", "ωB97M-V's energy of RhI3 → RhI2 + I is 42 kJ/mol below CCSD(T)'s 225 (both electronic), so the main value is unsure.", "CCSD(T) is unsure for RhI2, whose T1 diagnostic is 0.044.", "The DFT code warned of RhI2 in CCSD(T) (reference not lowest), so that method's value is less sure.", "In ωB97M-V the doublet of RhI2 is only 4 kJ/mol higher, which is too little to be sure of its spin."]}, "run_times": ["search over shapes, conformers and spins, with the learned potential OrbMol-v2, 2 runs (3 to 4 atoms): 12 to 27 s each on 4 vCPUs (AMD EPYC).", "rev-vdW-DF2 relaxations and vibrations in plane waves, in the DFT code (4 atoms): 3,097 s on 8 vCPUs (AMD EPYC).", "single points in four functionals in plane waves, in the DFT code, 6 runs (1 to 4 atoms): 109 to 1,008 s each on 8 vCPUs (AMD EPYC).", "PBE0-D3(BJ) relaxations and vibrations, in the DFT code, 3 runs (1 to 4 atoms): 8 to 13,184 s each on 4 vCPUs (AMD EPYC).", "single points in four functionals, with PBE0's charges and bond orders, in the DFT code, 6 runs (1 to 4 atoms): 8 to 977 s each on 4 vCPUs (AMD EPYC).", "survey of the ways to fall apart, with the learned potential OrbMol-v2 (4 atoms): 21 s on 4 vCPUs (AMD EPYC).", "PBE0 single points without and with spin–orbit coupling, in the DFT code, 3 runs (1 to 4 atoms): 5 to 124 s each on 4 vCPUs (AMD EPYC).", "CCSD(T) in a triple-zeta basis, and MP2 in a quadruple-zeta one, in the DFT code (4 atoms): 115 s on 16 vCPUs (AMD EPYC).", "CCSD(T) in a triple-zeta basis, and MP2 in a quadruple-zeta one, in the DFT code, 2 runs (3 atoms): 574 to 764 s each on 8 vCPUs (AMD EPYC).", "CCSD(T) in a triple-zeta basis, and MP2 in a quadruple-zeta one, in the DFT code (1 atoms): 5 s on 4 vCPUs (AMD EPYC)."]}